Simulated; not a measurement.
{"formula": "Ti2WAl", "space_group": "P4/mmm", "property": "orbital make-up of the electronic states", "method": {"name": "r²SCAN, with Löwdin's projections of the states", "program": "our DFT code", "known_error": "In our tests on 61 crystals, our DFT code and VASP agreed within 0.05 eV on a centre and 1 point on a share nine times in ten, but another choice of orbitals often changes a share by 10 to 60% of itself, and typically moves a centre by 0.1 eV, or by 0.3 for an early metal's d and 0.7 for a metal's p."}, "notes": ["Our DFT code projects the states on free atoms' orbitals, made orthogonal by Löwdin's method, and our own script averages over energy, so counts and shares are approximate.", "A shell's centre is the mean energy of the middle 80% of its filled states, over all its element's atoms, and its marks are the means around their 10% and 90% points. Its count includes its share of the bonds, so a formally empty shell has one too.", "Energies are from the Fermi level, and states are counted down to −17 eV. A shell may have gaps between its marks, so its centre is a mean and needn't be a level. Weight in a distant band can pull a mark far out, and the centre too.", "Densities of states are of both spins, and are converged to about 5%, except beside narrow peaks and in dips. Those at the Fermi level are averaged over about 0.1 eV, so beside a steep edge they take in its tail.", "The rest of the states lies in shells that aren't named, such as most elements' outer s, or in no orbital, as between the atoms. Most metals' empty p shells aren't projected on, so their neighbours' counts and shares take in part of that weight.", "These states are calculated without spin–orbit coupling, which would split W 5d."], "values": {"filled_shells": {"Ti 3d": {"electrons_per_atom": 2.9, "centre_eV": -1.6, "lower_mark_eV": -3.7, "upper_mark_eV": -0.4}, "W 5d": {"electrons_per_atom": 5.1, "centre_eV": -1.82, "lower_mark_eV": -3.5, "upper_mark_eV": -0.6}, "Al 3p": {"electrons_per_atom": 2.5, "centre_eV": -2.56, "lower_mark_eV": -5.7, "upper_mark_eV": -0.6}}, "states_at_the_fermi_level_per_eV_per_atom": 0.53, "mean_states_per_eV_per_atom_in_ranges_from_the_fermi_level": {"−1.5 to 0 eV": 1.13, "−0.3 to 0 eV": 0.61, "0 to 0.3 eV": 0.52, "0 to 1.5 eV": 0.77}, "shares_at_the_fermi_level_percent": {"Ti 3d": 57, "W 5d": 23, "Al 3p": 12, "the rest": 8}, "states_at_the_fermi_level_per_eV_per_atom_of_its_element": {"Ti 3d": 0.6, "W 5d": 0.49, "Al 3p": 0.25}}, "structure": {"cell": {"a": 3.25, "c": 6.099}, "sites": [["Ti", "2g", 0, 0, 0.2369], ["W", "1c", 0.5, 0.5, 0], ["Al", "1d", 0.5, 0.5, 0.5]], "relaxed_in": "r²SCAN", "starting_structure": "a calculated one from the Open Quantum Materials Database"}, "ground_state": {"method": "r²SCAN", "program": "our DFT code", "energy_above_hull_meV_per_atom": 0, "magnetic_order": "none"}, "notes_on_the_results": {"notes": ["Within 1.5 eV of the Fermi level the density of states, per eV and atom and averaged over about 0.1 eV, is highest (1.78) at the upper end of that range. Within 1.5 eV of the Fermi level it is lowest (0.50) at +0.55 eV."]}, "run_times": {"this_property": ["Our DFT code, r²SCAN single point with density of states (4 atoms, 726 k-points, 4,400-point k-mesh for the density of states): 12 s on 4 vCPUs (AMD EPYC)."]}}